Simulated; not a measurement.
{"material": "amorphous Ge₃₄As₃₀Se₃₆", "family": "selector and phase-change alloys", "design": {"base": "Se", "second": "As", "second_percent": 30, "third": "Ge", "third_percent": 34, "fourth": null, "fourth_percent": 0}, "nominal_atomic_percent": {"As": 30.0, "Ge": 34.0, "Se": 36.0}, "method": "One cell of this glass, which learned potentials quenched from the melt and DFT then relaxed. One cell's values scatter about the glass's. The melts were cooled under a load, which was chosen to bring six trial glasses near their measured densities. So fast a quench leaves more disorder than a real glass has, and the composition may really crystallise or unmix. VASP then calculated the cells in r²SCAN+rVV10 at one k-point, without spin. A cell counts as relaxed if no force is over 0.15 eV/Å. A learned potential proposes how the ions follow a strain or a field, and directions in which it slides are pinned. That can leave one cell's modulus a fifth too high. The moduli are Voigt's averages, an upper bound. Neighbours are counted within 0.4 Å of the sum of their covalent radii but not across four-membered rings, and their means are over the atoms. The mean bond length averages each kind of bond's median. The formation energy is from the elements' crystals and molecules, whose runs had their own cutoff and k-meshes, with no correction. The electrons' responses are plain r²SCAN's. The spectrum is of independent electrons on a finer mesh, with the empty bands raised by HSE06's shift. Tauc's line is fitted where α is 100,000 to 400,000 per cm. The index is at 1550 nm, from that spectrum alone. The index leaves out the defects' absorption, below the Tauc gap or under 0.25 eV in r²SCAN. A nearly gapless cell's index can be a fifth from the others'.", "check_against_measurements": {"summary": "Against measurements on chalcogenide films and glasses, this method's mean error, and its root-mean-square error in a change, were: density 3% low and 4% (32 cases, and 1 with no value); Young's modulus 14% low and 20% (32 cases); index 7% high and 11% (18 cases); dielectric constant κ 4% high and 24% (8 cases, and 2 with no value); Tauc gap 22% low and 29% (27 cases). Over amorphous materials of all sorts, they were 1% high and 2% for 50 bond lengths, and 1% high and 13% for 53 coordination numbers. Between like materials the Tauc gap did no better than predicting no change. There were too few cases to judge dielectric constant κ. No formation energy or thermal conductivity was compared.", "properties": {"density": {"bar": "met", "least_change_taken_as_resolved": "10%"}, "Young's modulus": {"bar": "missed, with an error in a change of 20%, against a bar of 13% and 44% for predicting no change", "least_change_taken_as_resolved": "22%"}, "refractive index": {"bar": "missed, with an error in a change of 11%, against a bar of 3.5% and 22% for predicting no change", "least_change_taken_as_resolved": "13%"}, "mean bond length": {"bar": "missed, with an error in a change of 2.7% among films, against a bar of 2% and 22% for predicting no change", "least_change_taken_as_resolved": "4%"}, "mean coordination number": {"bar": "missed, with an error in a change of 13% (15% among films), against a bar of 10% and 69% for predicting no change", "least_change_taken_as_resolved": "17%"}}, "failed": {"Tauc gap, between like materials": "an error in a change of 29%, against a bar of 9% and 24% for predicting no change"}}, "atoms_in_the_cell": {"As": 30, "Ge": 34, "Se": 36}, "density_g_per_cm3": 4.735, "youngs_modulus_gpa": 25.665, "mean_coordination": 2.98, "mean_bond_length_angstrom": 2.46, "formation_energy_ev_per_atom": -0.048, "static_dielectric_constant": 16.682, "refractive_index": 3.54, "tauc_gap_ev": 0.919, "bulk_modulus_gpa": 20.997, "shear_modulus_gpa": 9.899, "electronic_dielectric_constant": 10.877, "hse06_gap_between_levels_at_gamma_ev": 0.814, "failures": [], "structure_from_the_learned_potential": {"cubic_cell_side_angstrom": 13.812, "positions_angstrom": {"As": [[2.031, 2.353, 2.121], [4.431, 7.219, 12.129], [2.447, 8.603, 12.853], [3.973, 1.009, 7.547], [3.55, 1.002, 0.607], [6.048, 9.104, 12.598], [4.533, 2.995, 13.24], [13.224, 2.064, 10.514], [3.939, 2.568, 3.729], [13.8, 12.356, 12.018], [1.797, 1.561, 11.098], [8.181, 2.175, 13.622], [2.398, 3.984, 11.019], [13.26, 7.51, 13.149], [4.491, 7.07, 9.611], [6.491, 3.645, 10.772], [1.466, 5.316, 13.035], [10.448, 0.587, 11.743], [6.498, 0.447, 10.72], [13.533, 1.795, 8.031], [5.344, 1.091, 2.347], [12.37, 13.56, 10.399], [1.6, 9.306, 10.672], [6.103, 10.091, 4.434], [0.643, 5.301, 9.906], [4.028, 12.044, 7.884], [9.227, 12.402, 12.523], [7.153, 13.767, 13.091], [13.042, 8.644, 10.942], [11.932, 10.702, 11.912]], "Ge": [[6.049, 12.704, 4.37], [2.963, 4.193, 0.822], [12.969, 7.58, 6.014], [7.641, 3.854, 8.536], [10.2, 12.048, 0.973], [9.142, 1.4, 1.911], [4.051, 10.448, 13.161], [6.287, 3.071, 1.147], [8.826, 0.48, 9.849], [5.292, 12.093, 10.143], [3.022, 0.863, 5.24], [11.875, 11.228, 7.095], [4.462, 9.49, 2.743], [12.597, 12.479, 1.823], [9.491, 8.701, 6.023], [2.055, 7.266, 9.368], [4.442, 4.629, 9.766], [1.858, 0.837, 8.72], [13.028, 13.14, 4.324], [11.797, 5.558, 12.89], [4.186, 3.455, 7.607], [2.463, 6.975, 5.054], [9.181, 6.211, 10.566], [12.105, 9.475, 0.224], [11.819, 6.834, 2.498], [6.11, 4.73, 3.158], [10.911, 2.297, 4.22], [8.278, 11.538, 7.166], [5.144, 7.596, 1.245], [8.651, 7.687, 13.636], [7.002, 7.797, 5.011], [11.946, 4.514, 4.691], [4.228, 9.66, 6.088], [0.589, 4.073, 7.795]], "Se": [[13.629, 13.807, 0.142], [3.535, 12.5, 4.617], [13.68, 10.329, 1.751], [2.384, 4.319, 6.239], [8.686, 12.953, 2.538], [10.191, 5.62, 0.801], [2.504, 9.397, 4.166], [7.629, 9.322, 7.631], [7.165, 6.969, 2.504], [3.822, 5.816, 2.412], [9.868, 11.147, 5.408], [9.689, 8.327, 11.414], [11.158, 0.315, 5.503], [6.696, 10.203, 10.585], [13.554, 11.063, 5.279], [4.032, 11.449, 1.462], [0.648, 1.176, 5.053], [7.215, 5.703, 11.838], [8.616, 6.031, 8.28], [1.374, 8.135, 7.196], [3.657, 12.358, 11.841], [4.727, 7.154, 6.137], [11.497, 1.853, 1.956], [6.279, 3.867, 6.551], [6.692, 13.194, 6.799], [13.445, 3.888, 13.497], [1.723, 12.27, 8.642], [10.29, 6.143, 4.363], [8.535, 2.577, 3.905], [9.536, 12.156, 9.063], [9.35, 2.208, 8.249], [12.418, 5.192, 6.994], [9.949, 9.61, 1.346], [13.577, 5.083, 3.152], [10.895, 4.62, 10.901], [11.47, 8.676, 7.656]]}}, "structure_relaxed_by_dft": {"cubic_cell_side_angstrom": 13.84, "positions_angstrom": {"As": [[1.971, 2.398, 2.193], [4.509, 7.306, 12.037], [2.49, 8.634, 12.712], [4.039, 0.768, 7.601], [3.464, 0.911, 0.745], [6.077, 9.247, 12.638], [4.505, 2.812, 13.279], [13.222, 2.08, 10.542], [3.88, 2.614, 3.815], [13.816, 12.359, 12.054], [1.769, 1.68, 11.156], [8.227, 2.126, 13.689], [2.361, 4.098, 11.0], [13.36, 7.522, 13.365], [4.574, 7.146, 9.534], [6.477, 3.637, 10.877], [1.525, 5.276, 13.06], [10.486, 0.575, 11.728], [6.563, 0.522, 10.688], [13.566, 1.851, 8.069], [5.298, 1.121, 2.433], [12.41, 13.565, 10.375], [1.55, 9.33, 10.578], [6.165, 10.194, 4.073], [0.656, 5.447, 9.851], [3.885, 11.915, 8.041], [9.293, 12.39, 12.504], [7.203, 13.733, 13.067], [13.088, 8.491, 11.02], [11.983, 10.645, 11.799]], "Ge": [[6.031, 12.859, 4.229], [3.008, 4.127, 0.806], [13.05, 7.831, 6.177], [7.631, 3.804, 8.636], [10.174, 12.082, 0.995], [9.118, 1.33, 1.976], [4.026, 10.527, 13.056], [6.298, 3.032, 1.138], [8.88, 0.46, 9.811], [5.322, 12.197, 10.115], [2.981, 0.812, 5.301], [11.9, 11.234, 7.128], [4.477, 9.409, 2.535], [12.557, 12.508, 1.872], [8.942, 8.423, 6.513], [2.143, 7.343, 9.23], [4.482, 4.691, 9.757], [1.877, 0.825, 8.766], [13.013, 13.153, 4.36], [11.882, 5.596, 13.04], [4.102, 3.307, 7.731], [2.657, 6.868, 4.834], [9.205, 6.201, 10.695], [12.136, 9.52, 0.153], [11.778, 6.922, 2.674], [6.198, 4.654, 3.186], [10.851, 2.285, 4.346], [8.132, 11.609, 7.041], [5.323, 7.482, 1.12], [8.68, 7.785, 13.655], [7.055, 8.037, 4.745], [11.83, 4.573, 4.853], [4.385, 9.639, 5.893], [0.597, 4.12, 7.797]], "Se": [[13.393, 0.027, 0.074], [3.523, 12.578, 4.413], [13.694, 10.4, 1.688], [2.411, 4.365, 6.275], [8.579, 12.904, 2.552], [10.205, 5.731, 0.855], [2.498, 9.192, 3.86], [6.934, 9.637, 7.561], [7.326, 6.911, 2.493], [3.968, 5.749, 2.341], [9.738, 10.675, 5.485], [9.721, 8.371, 11.425], [11.059, 0.205, 5.487], [6.844, 10.407, 10.731], [13.64, 11.115, 5.316], [3.935, 11.422, 1.37], [0.584, 1.177, 5.039], [7.271, 5.67, 12.018], [8.606, 5.986, 8.411], [1.646, 8.11, 6.969], [3.771, 12.548, 11.884], [5.053, 7.047, 5.832], [11.472, 1.88, 2.073], [6.256, 3.694, 6.67], [6.794, 13.472, 6.63], [13.513, 3.886, 13.598], [1.648, 12.284, 8.816], [10.14, 6.162, 4.456], [8.459, 2.504, 3.968], [9.454, 12.136, 8.971], [9.464, 2.271, 8.339], [12.462, 5.318, 7.083], [9.988, 9.613, 1.319], [13.44, 5.079, 3.245], [10.987, 4.684, 11.026], [12.098, 8.954, 8.108]]}}, "run_times": ["melt and quench on a learned NEP in LAMMPS, and an anneal on PET-MAD-S 1.6, 6 runs (100 atoms): 1,169 to 1,237 s each on 4 vCPUs (AMD EPYC).", "r²SCAN+rVV10 relaxation in VASP, 6 runs (100 atoms): 364 to 1,010 s each on 16 vCPUs (AMD EPYC).", "r²SCAN response to a field in VASP, 4 runs (100 atoms): 1,515 to 2,837 s each on 16 vCPUs (AMD EPYC, Intel Xeon).", "r²SCAN+rVV10 force constants in VASP, 4 runs (100 atoms): 293 to 805 s each on 16 vCPUs (AMD EPYC, Intel Xeon).", "r²SCAN+rVV10 elastic constants in VASP, 6 runs (100 atoms): 921 to 1,264 s each on 16 vCPUs (AMD EPYC).", "HSE06 levels in VASP, 4 runs (100 atoms): 172 to 192 s each on 16 vCPUs (AMD EPYC, Intel Xeon).", "r²SCAN optical spectrum in VASP, 4 runs (100 atoms): 429 to 791 s each on 16 vCPUs (AMD EPYC, Intel Xeon)."]}